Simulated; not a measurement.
{"formula": "LuRuB2", "space_group": "Pnma", "property": "optical response and colour of a metal", "method": {"name": "r²SCAN", "program": "dft", "known_error": "In our tests on 21 metals, its reflectance near 633 nm missed the measured one by 4 percentage points in the median, but by 19 to 28 in copper, TiN and AuAl₂, and in an earlier test by 38 in VN."}, "notes": ["The spectrum is that of independent particles, without local fields or spin–orbit coupling. The free electrons' damping isn't calculated, but taken as 0.1 eV. The transitions between bands are smeared by 0.1 eV, and their lifetimes, which would smooth peaks and dips, are left out.", "A reflectance is a flat surface's at normal incidence, and the colour is that of its mirror reflection in daylight. They and ε are means over polarisations. The film is free-standing and has that mean ε, and the sunlight is AM1.5G. The sphere is far smaller than the wavelength, and a value for a range is a mean over photon energy. The dip is the lowest clear local minimum from 390 to 750 nm, and its place is only rough.", "The lowest plasmon is taken as the first energy at which ε₁ rises through zero with an ε₂ under 2, or under 5 if that zero is sharp. The strongest peak of energy loss can lie far higher. Over 8 eV ε₁ often grazes zero, so the plasmon can be many eV wide, and another zero could have counted. Its energy hasn't been tested against measurement."], "structure": {"cell": {"a": 5.788, "b": 5.237, "c": 6.26}, "sites": [["Lu", "4c", 0.0107, 0.25, 0.1665], ["Ru", "4c", 0.1806, 0.25, 0.6808], ["B", "8d", 0.1363, 0.583, 0.4633]], "relaxed_in": "r²SCAN", "starting_structure": "a measured one from the Crystallography Open Database"}, "values": {"unscreened_plasma_energy_of_free_electrons_eV": 2.19, "least_unscreened_plasma_energy_over_polarisations_eV": 2.12, "polarisation_of_plasmon_and_onset": "none, as they are those of the mean ε", "lowest_plasmon_eV": 20.79, "interband_onset_eV": null, "reflectance_percent": {"450 nm": 41, "550 nm": 52, "633 nm": 51, "650 nm": 51}, "permittivity_at_633_nm": {"ε1": 7.8, "ε2": 22}, "dip_in_reflectance": {"wavelength_nm": 450, "reflectance_percent": 41}, "interband_ε2": {"0.5 eV": 49, "0.75 eV": 22, "1 eV": 17, "1.25 eV": 19, "1.5 eV": 23, "2 eV": 22, "3 eV": 14, "5 eV": 9.9}, "colour_CIELAB": {"L*": 77, "a*": -3, "b*": 9, "C*": 10}, "sunlight_absorbed_by_an_opaque_piece_percent": 50, "daylight_through_a_10_nm_film_percent": 23, "width_of_hyperbolic_range_eV": 0.0, "absorption_of_a_small_sphere_in_water_um2_per_um3": {"400 to 700 nm": 13, "700 to 1350 nm": 4.3}, "mean_interband_ε2_from_800_to_2500_nm": 23}, "ground_state": {"method": "r²SCAN", "program": "dft", "energy_above_hull_meV_per_atom": 0, "magnetic_order": "none"}, "notes_on_the_results": {"notes": ["The free electrons' plasma energy is 2.19 eV (2.2 along a, 2.3 along b and 2.1 along c). The mean ε₁ first rises through zero at 0.79 eV, but with an ε₂ of 21 that is too damped to count as a plasmon. The lowest zero that is sharp, or has little loss, is the plasmon at 20.79 eV.", "Up to 8 eV, the mean ε₂ of the transitions between bands has a local peak of 23 at 1.6 eV. It is already over 1 at 0.3 eV, the lowest energy that is looked at, so no onset is given. A clear window, in which it stays under 1 just above the plasmon, is looked for only where the plasmon lies under 5 eV.", "At 633 nm, depending on the polarisation, it reflects 49% along a, 54% along b and 50% along c, a contrast of 5 points.", "The absorption of a small sphere of it in water has no strong, clear peak between 0.5 and 5 eV, but rises to 42 μm² per μm³ by 5 eV. The sphere's plasmon needs ε₁ near −3.5 and a small ε₂.", "From 6.01 eV to 8 eV, the highest that is looked at, ε₁ is negative for one polarisation and positive for another, and that is the widest of several such stretches. But to count as hyperbolic it has to be larger in size than ε₂ in both, and no such range is 0.05 eV wide. Within that stretch it comes nearest at 7.68 eV, where ε is 0.73 + 6.1i along a, 0.30 + 6.5i along b and −0.64 + 6.2i along c."]}, "run_times": {"this_property": ["r²SCAN single point with independent-particle optics (16 atoms, 300 k-points, 102 empty bands): 74 min on 4 vCPUs (AMD EPYC)."]}}